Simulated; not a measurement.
{"material": "In₀.₄₃₇₅Al₀.₂₅Ga₀.₃₁₂₅P/Ge on GaAs(110)", "family": "junctions between semiconductors of different families", "design": {"substrate": "GaAs", "face": "110", "first": "In0.4375Al0.25Ga0.3125P", "second": "Ge"}, "junction": "In₀.₄₃₇₅Al₀.₂₅Ga₀.₃₁₂₅P/Ge on GaAs(110)", "substrate": "GaAs", "face": "110", "method": "VASP. Each layer is strained to the substrate's lattice and relaxed in r²SCAN+rVV10. Its band edges are HSE06's, plus the shift that spin–orbit coupling gives the valence edge in r²SCAN. A superlattice of the two, relaxed in r²SCAN, lines them up. An alloy's conduction edge is the centre of its lowest unfolded valley. Its valence edge comes from the centre of its cell's three top levels, split again by the standard three-band formula, with its parents' calculated splitting under this strain and the cell's own strength of spin–orbit coupling.", "check_against_measurements": {"summary": "Against 14 measured junctions between families, the barrier for holes missed by 0.38 eV on average and by up to 0.75. Ten have germanium or its tin alloy as one side, six of them from one laboratory, and all ten steps came out too large in size. Only two join a III–V to a II–VI, and both came out about 0.2 eV too small. The other two, with silicon and copper chloride, came out 0.6 eV too small, and silicon-rich layers were left out of these rules after that was seen. Ten were measured on (001), where the offset depends on the interface's make-up, and all were calculated on (110). Barriers for electrons missed by 0.34 on average, their changes were no better than predicting none, and the gaps weren't scored.", "properties": {"barrier for holes": {"bar": "missed, with values 0.38 eV off on average against a bar of 0.34, though its error in a change is 0.17 where predicting no change has 0.49", "least_change_taken_as_resolved": "0.65 eV"}}, "failed": {"barrier for electrons": "an error in a change of 0.34 eV, against a bar of 0.17 and 0.33 for predicting no change"}}, "limits": "The atoms are at rest and the interfaces abrupt. Each layer is taken as coherent and uniform, whether or not it could be grown so. This method's gaps are mostly too small, by up to about 0.3 eV in cubic III–V compounds, 0.5 in cubic II–VI ones and 0.9 in ZnO, so it can close a narrow gap that is really open. Real interfaces between families mix and dope each other, which is left out. Against the centre of the top levels in cells of 256 atoms, in r²SCAN without spin–orbit coupling, an alloy's valence edge was mostly within 0.04 eV, but up to 0.12 too low in alloys of very unlike anions, whose highest, partly localised level lay up to 0.18 above it. The small cell also mixes the valleys, so the conduction edge can lie 0.3 eV above the cell's lowest level, and is then uncertain by about 0.1.", "definition": "A barrier is the step in energy that a carrier meets in passing from the first layer into the second, as the mean of the superlattice's two interfaces. For electrons it is the second layer's conduction edge less the first's, and for holes the first layer's valence edge less the second's.", "barriers_eV": {"HSE06": {"electrons": -0.332, "holes": -1.087}, "HSE06 with spin–orbit coupling": {"electrons": -0.332, "holes": -1.162}}, "alignment_as_calculated": "of type I, with both carriers in the second layer, though its smaller barrier is near enough to zero for the method's error to change the type", "first_layer": {"material": "In0.4375Al0.25Ga0.3125P", "cell": "one special quasirandom structure of 32 atoms", "unstrained_a_by_Vegards_law_A": 5.639, "mean_strain_in_plane_percent": 0.21, "strain_along_growth_axis_percent": -0.31, "mean_tensile_stress_in_plane_GPa": 0.4, "mean_bond_lengths_A": {"Al–P": 2.376, "Ga–P": 2.381, "In–P": 2.531}, "band_gap_eV": {"HSE06": 2.226, "HSE06 with spin–orbit coupling": 2.205}, "HSE06_valleys_above_conduction_edge_eV": {"X": [0.08, 0.08, 0.0], "Δ": [0.13, 0.14, 0.04], "Γ": [0.06], "L": [0.25, 0.26, 0.32, 0.3]}, "splitting_of_top_two_valence_bands_from_its_parents_under_this_strain_eV": 0.017, "small_cells_own_highest_level_above_the_valence_edge_eV": 0.041, "structure_before_relaxing": {"cell_A": [[7.992, 0.0, 0.0], [0.0, 11.302, 0.0], [0.0, 0.0, 7.965]], "symbols": ["In", "P", "In", "P", "In", "P", "In", "P", "Ga", "P", "Ga", "P", "In", "P", "In", "P", "Ga", "P", "Al", "P", "Al", "P", "In", "P", "Al", "P", "Ga", "P", "Al", "P", "Ga", "P"], "positions_A": [[0.0, 0.0, 0.996], [0.0, 1.413, 2.987], [1.998, 2.826, 2.987], [1.998, 4.238, 0.996], [0.0, 0.0, 4.978], [0.0, 1.413, 6.969], [1.998, 2.826, 6.969], [1.998, 4.238, 4.978], [0.0, 5.651, 0.996], [0.0, 7.064, 2.987], [1.998, 8.476, 2.987], [1.998, 9.889, 0.996], [0.0, 5.651, 4.978], [0.0, 7.064, 6.969], [1.998, 8.476, 6.969], [1.998, 9.889, 4.978], [3.996, 0.0, 0.996], [3.996, 1.413, 2.987], [5.994, 2.826, 2.987], [5.994, 4.238, 0.996], [3.996, 0.0, 4.978], [3.996, 1.413, 6.969], [5.994, 2.826, 6.969], [5.994, 4.238, 4.978], [3.996, 5.651, 0.996], [3.996, 7.064, 2.987], [5.994, 8.476, 2.987], [5.994, 9.889, 0.996], [3.996, 5.651, 4.978], [3.996, 7.064, 6.969], [5.994, 8.476, 6.969], [5.994, 9.889, 4.978]]}, "structure_after_relaxing": {"cell_A": [[7.992, 0.0, 0.0], [0.0, 11.302, 0.0], [0.0, 0.0, 7.95]], "symbols": ["In", "P", "In", "P", "In", "P", "In", "P", "Ga", "P", "Ga", "P", "In", "P", "In", "P", "Ga", "P", "Al", "P", "Al", "P", "In", "P", "Al", "P", "Ga", "P", "Al", "P", "Ga", "P"], "positions_A": [[-0.032, -0.056, 1.032], [-0.1, 1.533, 2.981], [2.058, 2.852, 2.96], [1.998, 4.453, 0.996], [-0.033, -0.059, 4.931], [0.005, 1.415, 6.957], [2.059, 2.85, 6.984], [2.105, 4.36, 4.973], [-0.043, 5.723, 1.029], [-0.001, 7.199, 2.891], [2.049, 8.456, 2.96], [2.103, 9.887, 1.097], [-0.041, 5.701, 4.938], [-0.108, 7.095, 7.05], [2.048, 8.446, 6.968], [2.093, 9.861, 4.857], [4.031, -0.064, 1.026], [4.114, 1.324, 2.97], [5.949, 2.849, 2.962], [5.975, 4.335, 1.106], [4.029, -0.071, 4.934], [3.999, 1.207, 6.965], [5.939, 2.848, 6.981], [5.875, 4.239, 4.862], [4.021, 5.703, 1.023], [3.997, 7.064, 2.979], [5.945, 8.448, 2.964], [5.888, 9.782, 0.995], [4.028, 5.697, 4.937], [4.106, 6.957, 6.955], [5.942, 8.44, 6.975], [5.899, 9.755, 4.969]]}}, "second_layer": {"material": "Ge", "cell": "four atoms", "unstrained_a_by_Vegards_law_A": 5.65, "mean_strain_in_plane_percent": 0.02, "strain_along_growth_axis_percent": 0.04, "mean_tensile_stress_in_plane_GPa": -0.0, "mean_bond_lengths_A": {"Ge–Ge": 2.447}, "band_gap_eV": {"HSE06": 0.806, "HSE06 with spin–orbit coupling": 0.711}, "HSE06_valleys_above_conduction_edge_eV": {"L": [0.0, 0.0, -0.0, -0.0], "Γ": [0.08], "Δ": [0.24, 0.24, 0.24], "X": [0.44, 0.44, 0.44]}, "r2SCAN_splitting_of_top_two_valence_bands_eV": 0.002, "structure_before_relaxing": {"cell_A": [[3.996, 0.0, 0.0], [0.0, 5.651, 0.0], [0.0, 0.0, 3.995]], "symbols": ["Ge", "Ge", "Ge", "Ge"], "positions_A": [[0.0, 0.0, 0.999], [0.0, 1.413, 2.996], [1.998, 2.826, 2.996], [1.998, 4.238, 0.999]]}, "structure_after_relaxing": {"cell_A": [[3.996, 0.0, 0.0], [0.0, 5.651, 0.0], [0.0, 0.0, 3.997]], "symbols": ["Ge", "Ge", "Ge", "Ge"], "positions_A": [[0.0, 0.0, 0.999], [-0.0, 1.413, 2.998], [1.998, 2.826, 2.998], [1.998, 4.238, 0.999]]}}, "superlattice_before_relaxing": {"cell_A": [[7.992, 0.0, 0.0], [0.0, 11.302, 0.0], [0.0, 0.0, 31.888]], "symbols": ["In", "P", "In", "P", "In", "P", "In", "P", "Ga", "P", "Ga", "P", "In", "P", "In", "P", "Ga", "P", "Al", "P", "Al", "P", "In", "P", "Al", "P", "Ga", "P", "Al", "P", "Ga", "P", "In", "P", "In", "P", "In", "P", "In", "P", "Ga", "P", "Ga", "P", "In", "P", "In", "P", "Ga", "P", "Al", "P", "Al", "P", "In", "P", "Al", "P", "Ga", "P", "Al", "P", "Ga", "P", "Ge", "Ge", "Ge", "Ge", "Ge", "Ge", "Ge", "Ge", "Ge", "Ge", "Ge", "Ge", "Ge", "Ge", "Ge", "Ge", "Ge", "Ge", "Ge", "Ge", "Ge", "Ge", "Ge", "Ge", "Ge", "Ge", "Ge", "Ge", "Ge", "Ge", "Ge", "Ge", "Ge", "Ge", "Ge", "Ge", "Ge", "Ge", "Ge", "Ge", "Ge", "Ge", "Ge", "Ge", "Ge", "Ge", "Ge", "Ge", "Ge", "Ge", "Ge", "Ge", "Ge", "Ge", "Ge", "Ge", "Ge", "Ge", "Ge", "Ge", "Ge", "Ge", "Ge", "Ge"], "positions_A": [[7.96, 11.246, 1.032], [7.892, 1.533, 2.981], [2.058, 2.852, 2.96], [1.998, 4.453, 0.996], [7.959, 11.243, 4.931], [0.005, 1.415, 6.957], [2.059, 2.85, 6.984], [2.105, 4.36, 4.973], [7.949, 5.723, 1.029], [7.991, 7.199, 2.891], [2.049, 8.456, 2.96], [2.103, 9.887, 1.097], [7.951, 5.701, 4.938], [7.884, 7.095, 7.05], [2.048, 8.446, 6.968], [2.093, 9.861, 4.857], [4.031, 11.238, 1.026], [4.114, 1.324, 2.97], [5.949, 2.849, 2.962], [5.975, 4.335, 1.106], [4.029, 11.231, 4.934], [3.999, 1.207, 6.965], [5.939, 2.848, 6.981], [5.875, 4.239, 4.862], [4.021, 5.703, 1.023], [3.997, 7.064, 2.979], [5.945, 8.448, 2.964], [5.888, 9.782, 0.995], [4.028, 5.697, 4.937], [4.106, 6.957, 6.955], [5.942, 8.44, 6.975], [5.899, 9.755, 4.969], [7.96, 11.246, 8.982], [7.892, 1.533, 10.931], [2.058, 2.852, 10.91], [1.998, 4.453, 8.947], [7.959, 11.243, 12.881], [0.005, 1.415, 14.907], [2.059, 2.85, 14.934], [2.105, 4.36, 12.923], [7.949, 5.723, 8.979], [7.991, 7.199, 10.841], [2.049, 8.456, 10.91], [2.103, 9.887, 9.047], [7.951, 5.701, 12.888], [7.884, 7.095, 15.001], [2.048, 8.446, 14.918], [2.093, 9.861, 12.808], [4.031, 11.238, 8.976], [4.114, 1.324, 10.92], [5.949, 2.849, 10.912], [5.975, 4.335, 9.056], [4.029, 11.231, 12.884], [3.999, 1.207, 14.915], [5.939, 2.848, 14.932], [5.875, 4.239, 12.812], [4.021, 5.703, 8.973], [3.997, 7.064, 10.93], [5.945, 8.448, 10.915], [5.888, 9.782, 8.946], [4.028, 5.697, 12.887], [4.106, 6.957, 14.905], [5.942, 8.44, 14.926], [5.899, 9.755, 12.919], [0.0, 0.0, 16.9], [0.0, 1.413, 18.898], [1.998, 2.826, 18.898], [1.998, 4.238, 16.9], [0.0, 0.0, 20.897], [0.0, 1.413, 22.895], [1.998, 2.826, 22.895], [1.998, 4.238, 20.897], [0.0, 0.0, 24.894], [0.0, 1.413, 26.892], [1.998, 2.826, 26.892], [1.998, 4.238, 24.894], [0.0, 0.0, 28.89], [0.0, 1.413, 30.889], [1.998, 2.826, 30.889], [1.998, 4.238, 28.89], [0.0, 5.651, 16.9], [0.0, 7.064, 18.898], [1.998, 8.477, 18.898], [1.998, 9.889, 16.9], [0.0, 5.651, 20.897], [0.0, 7.064, 22.895], [1.998, 8.477, 22.895], [1.998, 9.889, 20.897], [0.0, 5.651, 24.894], [0.0, 7.064, 26.892], [1.998, 8.477, 26.892], [1.998, 9.889, 24.894], [0.0, 5.651, 28.89], [0.0, 7.064, 30.889], [1.998, 8.477, 30.889], [1.998, 9.889, 28.89], [3.996, 0.0, 16.9], [3.996, 1.413, 18.898], [5.994, 2.826, 18.898], [5.994, 4.238, 16.9], [3.996, 0.0, 20.897], [3.996, 1.413, 22.895], [5.994, 2.826, 22.895], [5.994, 4.238, 20.897], [3.996, 0.0, 24.894], [3.996, 1.413, 26.892], [5.994, 2.826, 26.892], [5.994, 4.238, 24.894], [3.996, 0.0, 28.89], [3.996, 1.413, 30.889], [5.994, 2.826, 30.889], [5.994, 4.238, 28.89], [3.996, 5.651, 16.9], [3.996, 7.064, 18.898], [5.994, 8.477, 18.898], [5.994, 9.889, 16.9], [3.996, 5.651, 20.897], [3.996, 7.064, 22.895], [5.994, 8.477, 22.895], [5.994, 9.889, 20.897], [3.996, 5.651, 24.894], [3.996, 7.064, 26.892], [5.994, 8.477, 26.892], [5.994, 9.889, 24.894], [3.996, 5.651, 28.89], [3.996, 7.064, 30.889], [5.994, 8.477, 30.889], [5.994, 9.889, 28.89]]}, "superlattice_after_relaxing": {"cell_A": [[7.992, 0.0, 0.0], [0.0, 11.302, 0.0], [0.0, 0.0, 31.888]], "symbols": ["In", "P", "In", "P", "In", "P", "In", "P", "Ga", "P", "Ga", "P", "In", "P", "In", "P", "Ga", "P", "Al", "P", "Al", "P", "In", "P", "Al", "P", "Ga", "P", "Al", "P", "Ga", "P", "In", "P", "In", "P", "In", "P", "In", "P", "Ga", "P", "Ga", "P", "In", "P", "In", "P", "Ga", "P", "Al", "P", "Al", "P", "In", "P", "Al", "P", "Ga", "P", "Al", "P", "Ga", "P", "Ge", "Ge", "Ge", "Ge", "Ge", "Ge", "Ge", "Ge", "Ge", "Ge", "Ge", "Ge", "Ge", "Ge", "Ge", "Ge", "Ge", "Ge", "Ge", "Ge", "Ge", "Ge", "Ge", "Ge", "Ge", "Ge", "Ge", "Ge", "Ge", "Ge", "Ge", "Ge", "Ge", "Ge", "Ge", "Ge", "Ge", "Ge", "Ge", "Ge", "Ge", "Ge", "Ge", "Ge", "Ge", "Ge", "Ge", "Ge", "Ge", "Ge", "Ge", "Ge", "Ge", "Ge", "Ge", "Ge", "Ge", "Ge", "Ge", "Ge", "Ge", "Ge", "Ge", "Ge"], "positions_A": [[7.98, 11.208, 0.97], [7.895, 1.407, 2.992], [2.061, 2.709, 2.926], [1.996, 4.286, 0.928], [7.956, 11.109, 4.928], [0.007, 1.284, 6.954], [2.06, 2.722, 6.942], [2.106, 4.237, 4.928], [7.968, 5.615, 0.986], [7.993, 7.062, 2.874], [2.049, 8.324, 2.901], [2.097, 9.772, 1.023], [7.952, 5.575, 4.923], [7.885, 6.966, 7.033], [2.045, 8.319, 6.919], [2.093, 9.733, 4.803], [4.013, 11.197, 1.017], [4.111, 1.195, 3.008], [5.95, 2.71, 2.919], [5.99, 4.2, 1.034], [4.03, 11.094, 4.939], [4.001, 1.08, 6.949], [5.942, 2.72, 6.93], [5.875, 4.12, 4.808], [4.013, 5.58, 1.025], [3.996, 6.927, 2.985], [5.946, 8.316, 2.946], [5.898, 9.748, 1.035], [4.028, 5.572, 4.937], [4.105, 6.83, 6.948], [5.944, 8.309, 6.952], [5.898, 9.619, 4.951], [7.962, 11.125, 8.991], [7.894, 1.409, 10.954], [2.061, 2.727, 10.882], [2.0, 4.317, 8.91], [7.957, 11.096, 12.897], [0.0, 1.255, 14.96], [2.047, 2.738, 14.933], [2.101, 4.229, 12.902], [7.952, 5.589, 8.954], [7.991, 7.062, 10.814], [2.048, 8.32, 10.855], [2.104, 9.758, 8.999], [7.952, 5.566, 12.865], [7.893, 7.019, 14.955], [2.036, 8.412, 14.894], [2.093, 9.734, 12.731], [4.031, 11.111, 8.952], [4.117, 1.204, 10.887], [5.952, 2.725, 10.867], [5.978, 4.2, 9.007], [4.031, 11.081, 12.823], [3.997, 1.122, 14.81], [5.948, 2.745, 14.893], [5.878, 4.114, 12.76], [4.021, 5.566, 8.957], [3.996, 6.926, 10.912], [5.946, 8.309, 10.865], [5.891, 9.656, 8.914], [4.026, 5.563, 12.879], [4.095, 6.909, 14.868], [5.954, 8.391, 14.902], [5.899, 9.616, 12.849], [-0.024, 0.042, 16.95], [-0.009, 1.547, 18.897], [1.992, 2.97, 18.936], [2.003, 4.366, 16.944], [0.001, 0.141, 20.905], [-0.001, 1.552, 22.903], [2.0, 2.96, 22.938], [1.997, 4.36, 20.941], [-0.001, 0.129, 24.889], [0.001, 1.537, 26.879], [1.998, 2.952, 26.918], [2.0, 4.376, 24.929], [0.003, 0.15, 28.882], [0.004, 1.551, 30.867], [2.02, 2.936, 30.884], [2.01, 4.378, 28.904], [-0.021, 5.751, 16.936], [-0.004, 7.203, 18.916], [1.992, 8.615, 18.963], [1.998, 9.98, 16.957], [0.001, 5.777, 20.912], [-0.001, 7.197, 22.909], [1.999, 8.61, 22.942], [1.996, 10.026, 20.95], [-0.002, 5.788, 24.913], [-0.001, 7.196, 26.914], [1.996, 8.615, 26.948], [1.997, 10.02, 24.941], [0.002, 5.785, 28.91], [-0.008, 7.122, 30.951], [2.021, 8.519, 30.917], [1.997, 10.023, 28.962], [4.011, 0.042, 16.91], [4.0, 1.559, 18.866], [5.995, 2.968, 18.959], [5.984, 4.33, 16.951], [3.992, 0.14, 20.885], [3.996, 1.544, 22.905], [5.991, 2.961, 22.946], [5.991, 4.37, 20.952], [3.997, 0.128, 24.91], [3.995, 1.536, 26.916], [5.994, 2.95, 26.942], [5.991, 4.372, 24.945], [3.993, 0.146, 28.936], [3.996, 1.468, 30.999], [5.976, 2.929, 30.919], [5.984, 4.379, 28.934], [4.012, 5.753, 16.93], [3.997, 7.219, 18.9], [5.996, 8.618, 18.927], [5.983, 9.903, 16.851], [3.992, 5.779, 20.892], [3.995, 7.194, 22.897], [5.991, 8.611, 22.92], [5.994, 10.032, 20.921], [3.997, 5.792, 24.906], [3.997, 7.208, 26.901], [5.997, 8.618, 26.944], [5.995, 10.018, 24.928], [3.996, 5.797, 28.888], [4.005, 7.086, 30.952], [5.972, 8.526, 30.907], [5.995, 10.035, 28.956]]}, "run_times": ["r²SCAN+rVV10 relaxation of a strained layer in VASP, 2 runs (4 to 32 atoms): 121 to 1,063 s each on 16 vCPUs (AMD EPYC).", "r²SCAN and HSE06 levels of a strained layer in VASP, 2 runs (4 to 32 atoms): 413 to 1,373 s each on 16 vCPUs (AMD EPYC).", "r²SCAN levels of a strained layer, without and with spin–orbit coupling, in VASP, 2 runs (4 to 32 atoms): 45 to 695 s each on 16 vCPUs (AMD EPYC).", "r²SCAN relaxation of the superlattice in VASP (128 atoms): 2,186 s on 60 vCPUs (AMD EPYC)."]}